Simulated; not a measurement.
{"formula": "ScTiIr2", "space_group": "P4/mmm", "property": "Mössbauer parameters", "of": {"nucleus": "193Ir"}, "method": {"name": "r²SCAN", "program": "dft", "known_error": "These runs use's own PAW data, which differ from the ground state's."}, "notes": ["Spin–orbit coupling is left out, which can move the gradients at and beside Ir. In our tests it moved some heavy elements' by next to nothing, and Bi's in Bi₂Se₃ by over half."], "values": {"sites": {"Ir": {"isomer_shift_mm_per_s": 1.29, "quadrupole_splitting_mm_per_s": 1.24, "Vzz_1e21_V_per_m2": 8.03, "asymmetry": 0, "Vzz_axis": "along c"}}}, "structure": {"cell": {"a": 3.029, "c": 6.888}, "sites": [["Sc", "1a", 0, 0, 0], ["Ti", "1b", 0, 0, 0.5], ["Ir", "2h", 0.5, 0.5, 0.2718]], "relaxed_in": "r²SCAN", "starting_structure": "a calculated one from the Alexandria database"}, "ground_state": {"method": "r²SCAN", "program": "dft", "energy_above_hull_meV_per_atom": 13, "magnetic_order": "none"}, "notes_on_the_results": {"notes": ["The parameters are for atoms at rest. Velocities are for the γ ray of 73 keV. The splitting has the sign of eQVzz, for the ground level's tabulated quadrupole moment Q of +751 mb (Stone, IAEA, INDC(NDS)-0833, 2021).", "By Löwdin's projections in the DFT code, Ir's d orbitals hold 8.05 electrons, and dxy + dx²−y² − (dxz + dyz)/2 − dz² is −0.13, with z along the axis of Vzz. These counts move charge from anions to cations, so they compare only between sites with like neighbours, and to about 0.03 electron. A positive imbalance makes Vzz more positive, but uneven p orbitals, which aren't counted, often outweigh it.", "The isomer shift is against Ir metal, from the density at the nucleus by a straight line that is fitted to the measured shifts of 7 sites. So few sites make the known error itself unsure, and five of them are complex ions, which we calculated in salts of our own choice."]}, "run_times": {"this_property": ["r²SCAN single point with electric field gradients (4 atoms, 15,884 k-points): 1.9 min on 4 vCPUs (Intel Xeon).", "r²SCAN single point with electric field gradients on a coarser k-mesh as a check (4 atoms, 6,144 k-points): 40 s on 4 vCPUs (Intel Xeon).", "r²SCAN single point (4 atoms, 3,388 k-points): 12 s on 4 vCPUs (AMD EPYC).", "Together these used 11 vCPU-minutes."]}}